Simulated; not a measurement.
{"formula": "Ba2OSe", "space_group": "P4/nmm", "property": "relaxed structure and formation energy", "method": {"name": "r²SCAN+rVV10", "program": "dft", "known_error": "On compounds with a large volume per atom in our tests, it missed measured formation enthalpies by 0.06 eV per atom and volumes by 1.7% on average. Its competing phases and elements may have used any of our builds. Put on one zero, their energies agreed within 0.13 meV per atom in nine of ten, but about one magnetic run in fifty ended in another state."}, "notes": ["A learned potential took the relaxation's first steps, and DFT finished it. No distortion of lower symmetry was looked for, except any that an order of spins or orbitals brings, so the crystal may be unstable against one.", "The hull is built from a list of measured and predicted phases of these elements, in the same method. Most of those were relaxed by a learned potential and then loosely by DFT, which in a few left the potential's cell as it was.", "A label such as Ba1 counts that element's sites, in the structure's order.", "The formation energy is relative to bcc Ba, O₂ molecules and trigonal Se.", "Our list of phases has no other structure of this formula, so none was compared.", "The gap in r²SCAN+rVV10 is typically 20 to 30% too narrow, by our tests."], "caution": "Some of these results are doubtful; see the notes after them.", "values": {"formation_energy_eV_per_atom": -2.584, "energy_above_hull_meV_per_atom": 29, "cohesive_energy_eV_per_atom": 5.08, "band_gap_eV": 2.4, "gap_is_direct": false, "least_direct_gap_eV": 2.42, "density_g_per_cm3": 5.28, "volume_Å3_per_atom": 29.07, "magnetic_order": "none", "dimensions_of_bonding": 3, "is_polar": false, "nearest_neighbours_Å": {"Ba–O": 2.42, "Ba–Se": 3.44}, "neighbours": {"Ba1": "4 O at 2.62 Å, 4 Ba at 3.47 Å and 4 Se at 3.80 Å [distorted BaO₄Se₄ triangular dodecahedron]", "Ba2": "1 O at 2.42 Å and 5 Se (1 at 3.44 and 4 at 3.49 Å) [BaOSe₅ octahedron, uneven bonds, angles 83 to 97°]", "O": "5 Ba (1 at 2.42 and 4 at 2.62 Å)", "Se": "9 Ba (1 at 3.44, 4 at 3.49 and 4 at 3.80 Å)"}, "lowest_mixture_of_other_formulas": [{"formula": "BaO", "space_group": "Fm-3m", "share_of_atoms": 0.5, "formation_energy_eV_per_atom": -2.831, "structure_is_from": "the Materials Project"}, {"formula": "BaSe", "space_group": "Fm-3m", "share_of_atoms": 0.5, "formation_energy_eV_per_atom": -2.395, "structure_is_from": "the Materials Project"}], "energy_above_that_mixture_meV_per_atom": 29}, "structure": {"origin_choice": 2, "cell": {"a": 4.903, "c": 9.677}, "sites": [["Ba", "2a", 0.75, 0.25, 0], ["Ba", "2c", 0.25, 0.25, 0.3445], ["O", "2c", 0.25, 0.25, 0.0948], ["Se", "2c", 0.25, 0.25, 0.6996]], "relaxed_in": "r²SCAN+rVV10", "before_relaxation": {"source": "a calculated one from the Alexandria database", "space_group": "P4/nmm", "origin_choice": 2, "cell": {"a": 4.993, "c": 9.868}, "sites": [["Ba", "2a", 0.75, 0.25, 0], ["Ba", "2c", 0.25, 0.25, 0.3442], ["O", "2c", 0.25, 0.25, 0.0923], ["Se", "2c", 0.25, 0.25, 0.6944]]}}, "notes_on_the_results": {"notes": ["In a separate calculation of its elastic constants at 0 K, a strain lowered the structure's energy, so it came out mechanically unstable. These values are for it undistorted.", "Through its 4 O and 4 Se, Ba1 shares faces with 8 Ba, edges with 4 Ba, and corners with 12 Ba. Through its 1 O and 5 Se, Ba2 shares faces with 4 Ba, edges with 8 Ba, and corners with 16 Ba (Ba–Se–Ba 123 to 166°).", "The relaxed crystal is itself among the listed phases, one built by analogy with a form of Ba₂OTe.", "No moments survive from a start with parallel spins.", "The band gap is indirect, from a point near k = (0.17, 0, 0) to Γ. At their nearest, the two edges' k-points lie 0.21 Å⁻¹ apart. The least direct gap lies at Γ. Here k is in the reciprocal axes of the conventional cell."]}, "run_times": {"relaxation_and_ground_state": ["The learned potential PET-MAD, first guess at the structure, which DFT may not use (8 atoms): 9 s on 4 vCPUs (AMD EPYC).", "r²SCAN+rVV10 single point, 2 runs (8 atoms): 8 s (75 k-points, spin-polarised) and 9 s (192 k-points) on 4 vCPUs (AMD EPYC).", "r²SCAN+rVV10 relaxation (8 atoms, 75 k-points, 6 steps): 11 s on 4 vCPUs (AMD EPYC).", "r²SCAN+rVV10 single point with band energies, 2 runs (8 atoms, 75 k-points): 9 s (bands at 10 k-points) and 11 s (bands at 46 k-points) on 4 vCPUs (AMD EPYC).", "Together these used 3.8 vCPU-minutes."]}}